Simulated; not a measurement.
{"material": "amorphous Si₀.₆Tb₀.₄O₁.₈ on monolayer WS₂", "family": "amorphous insulators on monolayer channels", "design": {"channel": "WS2", "host": "Si", "guest": "Tb", "share": 0.4, "nitrogen": 0}, "what": "one periodic stack of amorphous Si₀.₆Tb₀.₄O₁.₈ and monolayer WS₂, with two interfaces", "formula": "Tb16W12H8O76S24Si24", "method": "A stack is periodic, with one perfect trigonal prismatic sheet of 12 formula units between the two faces of a film of the insulator. The film was melted and quenched alone by the learned potential PET-MAD, with every mass set to 25 u, and four hydrogens on each face, which extra anions balance (two H₂O in an oxide). Restraints kept it within 21 Å, the anions apart, and each hydrogen on an anion near its face. That potential, with D3's dispersion, laid the sheet on the film and set the stack's height. Then r²SCAN+rVV10 relaxed its atoms for up to about eight steps at Γ, and r²SCAN at one other k-point lined up the sheet and the film's middle by the potentials at their atoms. The insulator's edges are medians over 6 cells of the glass alone, which PET-MAD quenched and r²SCAN relaxed. They are from PBE0 with 1/ε∞ of exact exchange, in one snapshot of PET-MAD's zero-point and 300 K vibrations. The sheet is cut from the 2H crystal, as r²SCAN+rVV10 relaxes that. Its edges are the free sheet's in HSE06, each moved as spin–orbit coupling moves r²SCAN's. The code is our DFT code, but for the crystal, the spin–orbit shifts and the glass's ε∞, which are VASP's.", "check_against_measurements": {"summary": "This method failed its check, against 20 barriers for holes by photoemission on MoS₂ and WS₂ of one or more layers. A change of insulator was 1.31 eV off (root mean square), where 0.5 was allowed and predicting no change gives 1.28. The values were 1.0 eV off, and the worst, one each of TiO₂ and ZnO, 2.5 eV. Three changes of channel on silica were 0.95 eV off, against 0.57. Six conduction edges by internal photoemission were from 0.4 eV too low to 1.4 eV too high. These figures are from before hydrogen was tethered to the anions in the melt. The channel's gap, which the barrier for electrons subtracts, is unchecked, as are the density, the permittivity and the bonds.", "properties": {}}, "known_limit": "Where our DFT code holds a lanthanide's 4f shell in the core, it uses pslibrary's PAW files with an added f projector. That projector was set by agreement with VASP, so a repeat in VASP isn't wholly independent.", "caveats": ["The barriers rest on the dipoles of the film's faces, which the potential and the assumed amount of hydrogen set, and the standard errors leave that out. The potential feels no long-range field, and nothing keeps a film unpolarised. So a stack's barriers are for the film's middle, between faces whose own can differ by 2 eV. An insulator that is grown on a sheet may meet it quite differently, and its screening of the sheet's gap isn't included.", "A stack has a gap if r²SCAN gives it over 0.3 eV at its one k-point. The others are averaged in, and the mean is unsound if they are the majority.", "The learned potential treated Tb as Y. DFT has Tb with its 4f shell in the core, so the edges leave out any 4f levels.", "By our own rule, a cell is partly crystallised if its cations' strongest Bragg peak is over half a perfect crystal's. Glassy ones have 0.15 to 0.4 of it, and some lie between.", "The hybrid's gaps of these glasses can miss those of real films by about 2 eV either way. Silica's is 9.9 eV against a measured 8.9 (Afanas'ev and Stesmans, 2000).", "The quick quench leaves defects in some films, such as molecules of water, or silicon with under four anions."], "against_photoemission": "This very pair wasn't compared. In the check's SiO₂ on monolayer WS₂, the barrier for holes is 0.97 eV above one group's measured value. In the check's SiO₂ on multilayer WS₂, the insulator's conduction edge over the channel's valence edge is 0.59 eV above one group's measured value, and the barrier for holes is 0.85 eV above one group's measured value. This design may miss by another amount.", "this_stack": {"electron_barrier_ev": 2.315, "hole_barrier_ev": 2.977, "r2scan_gap_at_one_k_point_ev": 2.407}, "mean_of_all_stacks": {"electron_barrier_ev": 2.504, "hole_barrier_ev": 2.789, "percent_with_a_gap": 100.0}, "partly_crystallised": false, "strongest_bragg_peak_of_the_cations": 0.222, "closest_pair_across_without_hydrogen": {"atoms": "S–O", "angstrom": 2.87}, "hydrogens_on_no_anion": 0, "oxygens_with_two_or_more_hydrogens": 1, "silicons_with_under_four_anions": 0, "quench_ps": 13.8, "structure_from_learned_potential": {"lattice_angstrom": [[10.97, 0.0, 0.0], [-5.485, 9.5, 0.0], [0.0, 0.0, 25.966]], "sites_fractional": [["W", 0.1741, 0.6555, 0.0535], ["S", 0.8431, 0.322, 0.9951], ["S", 0.84, 0.3208, 0.1145], ["W", 0.3402, 0.9889, 0.0523], ["S", 0.0061, 0.6536, 0.9938], ["S", 0.0087, 0.6557, 0.1142], ["W", 0.1737, 0.1544, 0.0535], ["S", 0.8401, 0.8212, 0.9937], ["S", 0.8401, 0.8213, 0.1142], ["W", 0.3406, 0.4884, 0.0536], ["S", 0.0069, 0.1553, 0.9938], ["S", 0.0075, 0.1543, 0.1144], ["W", 0.5071, 0.8218, 0.0533], ["S", 0.173, 0.4874, 0.9938], ["S", 0.1743, 0.4889, 0.1134], ["W", 0.5066, 0.3215, 0.0537], ["S", 0.1725, 0.988, 0.9928], ["S", 0.1752, 0.9886, 0.1134], ["W", 0.6738, 0.6553, 0.0537], ["S", 0.3409, 0.3223, 0.9933], ["S", 0.3402, 0.322, 0.1136], ["W", 0.8408, 0.9881, 0.054], ["S", 0.5074, 0.6547, 0.9934], ["S", 0.5069, 0.6556, 0.1135], ["W", 0.6747, 0.1552, 0.0538], ["S", 0.3405, 0.8211, 0.9926], ["S", 0.3411, 0.8239, 0.1125], ["W", 0.8416, 0.4879, 0.0546], ["S", 0.5101, 0.1576, 0.9928], ["S", 0.5065, 0.1546, 0.1131], ["W", 0.0072, 0.8217, 0.0538], ["S", 0.6758, 0.4879, 0.9945], ["S", 0.6731, 0.4883, 0.1139], ["W", 0.0074, 0.3207, 0.0547], ["S", 0.6748, 0.9889, 0.9936], ["S", 0.6729, 0.988, 0.1137], ["Si", 0.1989, 0.1648, 0.6041], ["O", 0.9922, 0.2254, 0.7276], ["O", 0.9003, 0.1981, 0.5976], ["Tb", 0.4732, 0.4516, 0.6086], ["Tb", 0.5652, 0.7635, 0.5486], ["O", 0.3229, 0.6623, 0.2054], ["O", 0.9458, 0.094, 0.4903], ["O", 0.3659, 0.582, 0.5551], ["O", 0.2046, 0.9244, 0.5523], ["O", 0.2598, 0.3265, 0.7682], ["O", 0.8922, 0.2413, 0.3079], ["Si", 0.414, 0.3465, 0.7473], ["O", 0.5981, 0.7972, 0.7166], ["O", 0.0532, 0.7802, 0.7155], ["O", 0.1543, 0.7826, 0.8004], ["Si", 0.6289, 0.3577, 0.438], ["O", 0.8467, 0.3227, 0.7821], ["O", 0.6357, 0.4009, 0.6216], ["O", 0.3736, 0.1532, 0.8728], ["O", 0.6229, 0.8133, 0.4532], ["Tb", 0.7684, 0.7501, 0.4175], ["Tb", 0.0552, 0.9547, 0.5002], ["O", 0.4485, 0.6713, 0.306], ["O", 0.1946, 0.2697, 0.6472], ["Tb", 0.7689, 0.3217, 0.5665], ["Si", 0.1709, 0.8898, 0.6126], ["O", 0.9744, 0.4232, 0.2272], ["O", 0.586, 0.5234, 0.8893], ["O", 0.473, 0.318, 0.4167], ["O", 0.538, 0.8706, 0.6241], ["O", 0.2664, 0.3504, 0.4503], ["Si", 0.1994, 0.5021, 0.5419], ["O", 0.0003, 0.9088, 0.4153], ["Si", 0.7511, 0.5951, 0.5143], ["O", 0.668, 0.1065, 0.7263], ["Si", 0.8948, 0.1912, 0.4568], ["O", 0.1435, 0.331, 0.5462], ["Tb", 0.2204, 0.7162, 0.7172], ["Tb", 0.43, 0.0922, 0.5269], ["O", 0.8993, 0.885, 0.6926], ["Si", 0.51, 0.5503, 0.8429], ["Si", 0.5086, 0.7399, 0.6626], ["Si", 0.6906, 0.2437, 0.7576], ["O", 0.3455, 0.2308, 0.5743], ["Si", 0.3079, 0.236, 0.4303], ["O", 0.1648, 0.4873, 0.2966], ["O", 0.1017, 0.9816, 0.7851], ["O", 0.8618, 0.4035, 0.6481], ["O", 0.0728, 0.4887, 0.7253], ["O", 0.2807, 0.7506, 0.3384], ["Si", 0.5854, 0.9384, 0.449], ["O", 0.3409, 0.4827, 0.8531], ["O", 0.6825, 0.6976, 0.3431], ["Si", 0.2895, 0.6089, 0.3314], ["O", 0.6066, 0.5755, 0.5387], ["O", 0.5318, 0.9495, 0.5052], ["O", 0.5633, 0.138, 0.5916], ["Tb", 0.5771, 0.911, 0.7818], ["O", 0.7422, 0.0855, 0.4292], ["O", 0.8344, 0.53, 0.54], ["O", 0.5856, 0.6744, 0.6283], ["O", 0.6973, 0.8141, 0.2504], ["O", 0.003, 0.7764, 0.6179], ["O", 0.7107, 0.5327, 0.4514], ["O", 0.1773, 0.5232, 0.4804], ["Si", 0.3628, 0.9155, 0.356], ["O", 0.2757, 0.8589, 0.6449], ["Tb", 0.5959, 0.3321, 0.8723], ["O", 0.0597, 0.2362, 0.2444], ["O", 0.4861, 0.4589, 0.7016], ["O", 0.0535, 0.0857, 0.5692], ["O", 0.1564, 0.2091, 0.8608], ["O", 0.6738, 0.3554, 0.7206], ["O", 0.8013, 0.6084, 0.682], ["Tb", 0.0539, 0.3786, 0.6481], ["O", 0.6931, 0.942, 0.3263], ["Si", 0.1812, 0.4281, 0.4334], ["O", 0.0303, 0.9693, 0.3173], ["O", 0.1092, 0.5264, 0.5844], ["O", 0.3614, 0.1823, 0.7372], ["Tb", 0.3373, 0.0173, 0.8033], ["O", 0.2078, 0.1602, 0.3806], ["Si", 0.0308, 0.8088, 0.7793], ["O", 0.7053, 0.3178, 0.3944], ["Tb", 0.6766, 0.6576, 0.7435], ["O", 0.8904, 0.2691, 0.5085], ["O", 0.7859, 0.3596, 0.8942], ["O", 0.2676, 0.5329, 0.3866], ["Si", 0.1178, 0.9907, 0.3693], ["O", 0.084, 0.3801, 0.8161], ["O", 0.8661, 0.7199, 0.7893], ["Si", 0.0266, 0.3491, 0.2704], ["O", 0.4578, 0.9216, 0.847], ["O", 0.8444, 0.7647, 0.5011], ["Si", 0.9981, 0.3522, 0.7621], ["O", 0.2715, 0.1133, 0.4724], ["Tb", 0.9092, 0.0431, 0.2806], ["O", 0.575, 0.7003, 0.8138], ["O", 0.4763, 0.9353, 0.4048], ["O", 0.3451, 0.6386, 0.6768], ["O", 0.5776, 0.1949, 0.8036], ["O", 0.0174, 0.3016, 0.4184], ["Si", 0.2108, 0.3502, 0.8257], ["O", 0.4702, 0.0336, 0.3178], ["Si", 0.621, 0.7759, 0.3098], ["O", 0.5223, 0.44, 0.797], ["Tb", 0.5058, 0.0269, 0.6616], ["O", 0.2321, 0.9363, 0.3735], ["Si", 0.9349, 0.7684, 0.6738], ["O", 0.6114, 0.2769, 0.4925], ["Si", 0.9848, 0.1928, 0.5475], ["Si", 0.7458, 0.4406, 0.6672], ["Tb", 0.6819, 0.1454, 0.348], ["O", 0.1831, 0.0338, 0.6413], ["Tb", 0.1002, 0.1027, 0.7166], ["O", 0.4058, 0.9078, 0.7419], ["H", 0.6869, 0.7389, 0.2282], ["H", 0.3745, 0.6598, 0.2351], ["H", 0.2285, 0.585, 0.2102], ["H", 0.9741, 0.5069, 0.2377], ["H", 0.8669, 0.3503, 0.8882], ["H", 0.4126, 0.8591, 0.8755], ["H", 0.1091, 0.1198, 0.8427], ["H", 0.299, 0.1659, 0.8869]]}, "structure_after_r2scan": {"lattice_angstrom": [[10.97, 0.0, 0.0], [-5.485, 9.5, 0.0], [0.0, 0.0, 25.966]], "sites_fractional": [["W", 0.2175, 0.6567, 0.0476], ["S", 0.8868, 0.3234, 0.9875], ["S", 0.8839, 0.3221, 0.1085], ["W", 0.3839, 0.9904, 0.0464], ["S", 0.0503, 0.6555, 0.9871], ["S", 0.0512, 0.656, 0.1082], ["W", 0.2171, 0.1558, 0.0474], ["S", 0.8837, 0.8229, 0.9872], ["S", 0.884, 0.8228, 0.1082], ["W", 0.3847, 0.4907, 0.0477], ["S", 0.0499, 0.1559, 0.9874], ["S", 0.051, 0.1554, 0.1084], ["W", 0.5505, 0.8238, 0.0477], ["S", 0.2169, 0.4891, 0.9874], ["S", 0.2172, 0.4894, 0.1077], ["W", 0.5509, 0.3237, 0.0474], ["S", 0.2152, 0.9886, 0.9867], ["S", 0.2182, 0.9896, 0.1076], ["W", 0.7167, 0.6566, 0.0477], ["S", 0.3834, 0.3239, 0.9871], ["S", 0.3841, 0.323, 0.1078], ["W", 0.8841, 0.9897, 0.0478], ["S", 0.5507, 0.658, 0.9874], ["S", 0.5508, 0.6575, 0.1084], ["W", 0.7187, 0.1576, 0.0472], ["S", 0.3839, 0.8225, 0.9866], ["S", 0.3839, 0.8255, 0.1072], ["W", 0.8846, 0.4887, 0.0478], ["S", 0.5524, 0.1581, 0.9863], ["S", 0.5504, 0.1563, 0.1072], ["W", 0.0504, 0.8224, 0.0476], ["S", 0.7191, 0.491, 0.9877], ["S", 0.7172, 0.4895, 0.108], ["W", 0.0506, 0.3221, 0.0481], ["S", 0.718, 0.99, 0.9871], ["S", 0.7175, 0.9907, 0.1081], ["Si", 0.1869, 0.164, 0.6064], ["O", 0.9829, 0.2283, 0.7302], ["O", 0.8982, 0.2083, 0.6004], ["Tb", 0.4609, 0.445, 0.6114], ["Tb", 0.5549, 0.7623, 0.5506], ["O", 0.3235, 0.6575, 0.2029], ["O", 0.9341, 0.0926, 0.4928], ["O", 0.3527, 0.5846, 0.555], ["O", 0.1914, 0.9227, 0.556], ["O", 0.2471, 0.3269, 0.7703], ["O", 0.882, 0.238, 0.31], ["Si", 0.4003, 0.344, 0.7499], ["O", 0.5533, 0.7877, 0.7186], ["O", 0.0387, 0.7925, 0.7185], ["O", 0.1313, 0.7815, 0.8033], ["Si", 0.6187, 0.3573, 0.4411], ["O", 0.8322, 0.3163, 0.7858], ["O", 0.6271, 0.3991, 0.6245], ["O", 0.3599, 0.1522, 0.8768], ["O", 0.6092, 0.8105, 0.453], ["Tb", 0.757, 0.7496, 0.4175], ["Tb", 0.0436, 0.9543, 0.5024], ["O", 0.437, 0.6747, 0.3074], ["O", 0.1886, 0.2743, 0.6486], ["Tb", 0.7646, 0.3257, 0.5697], ["Si", 0.1546, 0.8882, 0.616], ["O", 0.9399, 0.4225, 0.2356], ["O", 0.582, 0.5276, 0.8898], ["O", 0.4635, 0.3164, 0.4187], ["O", 0.5069, 0.8583, 0.6242], ["O", 0.2592, 0.3524, 0.4518], ["Si", 0.1869, 0.5029, 0.5408], ["O", 0.9899, 0.9097, 0.417], ["Si", 0.7396, 0.5963, 0.5166], ["O", 0.6535, 0.0995, 0.7308], ["Si", 0.884, 0.189, 0.4585], ["O", 0.1362, 0.3331, 0.5457], ["Tb", 0.1997, 0.7195, 0.7224], ["Tb", 0.4208, 0.0898, 0.53], ["O", 0.8665, 0.8736, 0.694], ["Si", 0.5012, 0.55, 0.8439], ["Si", 0.4724, 0.727, 0.6632], ["Si", 0.676, 0.238, 0.7616], ["O", 0.3334, 0.2236, 0.5771], ["Si", 0.2984, 0.2355, 0.4324], ["O", 0.1552, 0.4889, 0.2947], ["O", 0.0803, 0.9833, 0.7897], ["O", 0.8561, 0.4068, 0.6514], ["O", 0.0556, 0.4908, 0.7295], ["O", 0.2673, 0.7488, 0.3403], ["Si", 0.5741, 0.9371, 0.4501], ["O", 0.3321, 0.4815, 0.8554], ["O", 0.6705, 0.694, 0.3426], ["Si", 0.2765, 0.6076, 0.3314], ["O", 0.5957, 0.574, 0.5427], ["O", 0.5238, 0.9489, 0.507], ["O", 0.5565, 0.1379, 0.5949], ["Tb", 0.5582, 0.9085, 0.7873], ["O", 0.731, 0.0833, 0.4311], ["O", 0.826, 0.5344, 0.5422], ["O", 0.5628, 0.6683, 0.6335], ["O", 0.6799, 0.8148, 0.2505], ["O", 0.9866, 0.774, 0.6212], ["O", 0.6981, 0.5327, 0.454], ["O", 0.1657, 0.5232, 0.4793], ["Si", 0.3508, 0.9143, 0.3574], ["O", 0.259, 0.8596, 0.6497], ["Tb", 0.5853, 0.3309, 0.8776], ["O", 0.0426, 0.2396, 0.2427], ["O", 0.4711, 0.4542, 0.7034], ["O", 0.0419, 0.0879, 0.5716], ["O", 0.1443, 0.2089, 0.8627], ["O", 0.6595, 0.3466, 0.7227], ["O", 0.7892, 0.6035, 0.6862], ["Tb", 0.0602, 0.3966, 0.6508], ["O", 0.6842, 0.9404, 0.3288], ["Si", 0.1706, 0.4254, 0.4334], ["O", 0.0193, 0.973, 0.3188], ["O", 0.0921, 0.5253, 0.5818], ["O", 0.3441, 0.1787, 0.7402], ["Tb", 0.3181, 0.0157, 0.8076], ["O", 0.1984, 0.1612, 0.3827], ["Si", 0.0089, 0.8106, 0.783], ["O", 0.6966, 0.3168, 0.3983], ["Tb", 0.657, 0.6633, 0.7406], ["O", 0.8805, 0.2686, 0.5098], ["O", 0.7845, 0.3655, 0.8914], ["O", 0.2534, 0.527, 0.3857], ["Si", 0.1069, 0.9924, 0.3706], ["O", 0.0738, 0.3828, 0.8189], ["O", 0.8437, 0.7199, 0.7904], ["Si", 0.0107, 0.351, 0.2712], ["O", 0.4314, 0.9123, 0.8511], ["O", 0.8286, 0.7661, 0.5035], ["Si", 0.9851, 0.3523, 0.7653], ["O", 0.2614, 0.1129, 0.4747], ["Tb", 0.897, 0.0435, 0.2796], ["O", 0.5608, 0.6991, 0.8144], ["O", 0.4647, 0.9366, 0.4068], ["O", 0.3066, 0.6218, 0.6745], ["O", 0.5625, 0.191, 0.8073], ["O", 0.0069, 0.297, 0.4198], ["Si", 0.1997, 0.351, 0.8282], ["O", 0.4594, 0.029, 0.3184], ["Si", 0.6095, 0.7752, 0.3106], ["O", 0.5092, 0.4371, 0.7987], ["Tb", 0.4938, 0.0238, 0.6651], ["O", 0.2209, 0.9373, 0.3742], ["Si", 0.9158, 0.7658, 0.6765], ["O", 0.601, 0.2786, 0.4961], ["Si", 0.9765, 0.197, 0.5495], ["Si", 0.7357, 0.437, 0.6708], ["Tb", 0.6714, 0.1452, 0.3495], ["O", 0.1638, 0.0316, 0.6442], ["Tb", 0.0858, 0.1026, 0.7192], ["O", 0.3874, 0.9085, 0.7469], ["H", 0.6605, 0.7415, 0.226], ["H", 0.3772, 0.7076, 0.2326], ["H", 0.2811, 0.5612, 0.2138], ["H", 0.9999, 0.5171, 0.2239], ["H", 0.8644, 0.361, 0.8791], ["H", 0.3913, 0.8565, 0.8816], ["H", 0.0954, 0.1199, 0.8442], ["H", 0.2867, 0.1692, 0.8891]]}, "definitions": "The barrier for holes is the channel's valence edge less the insulator's, and that for electrons is the insulator's conduction edge less the channel's. By our own rule, the glass's valence edge passes over one filled level for every 20 anions, which in oxides usually puts it 0.2 to 0.7 eV under the highest, and with nitrogen can put it further. Its conduction edge passes over up to as many empty levels that are spread over fewer than ten atoms.", "run_times": ["r²SCAN and HSE06 on the channel in our DFT code, 2 runs (3 to 12 atoms): 22 to 28 s each on 16 vCPUs (AMD EPYC, Intel Xeon).", "melt, quench and vibrations of the glass with PET-MAD, 6 runs (112 atoms): 1,760 to 2,272 s each on 4 vCPUs (AMD EPYC, Intel Xeon).", "r²SCAN relaxation of the glass in our DFT code, 6 runs (112 atoms): 105 to 449 s each on 16 vCPUs (AMD EPYC, Intel Xeon).", "levels of the glass in our DFT code, once with HSE06 and twice with dielectric-dependent PBE0, 6 runs (112 atoms): 232 to 529 s each on 16 vCPUs (AMD EPYC, Intel Xeon).", "melt and quench of the film with PET-MAD, 16 runs (124 atoms): 1,040 to 4,933 s each on 4 vCPUs (AMD EPYC, Intel Xeon).", "relaxation of the sheet on the film with PET-MAD and D3, 16 runs (160 atoms): 317 to 821 s each on 4 vCPUs (AMD EPYC, Intel Xeon).", "r²SCAN+rVV10 relaxation of the stack in our DFT code, 16 runs (160 atoms): 62 to 259 s each on 16 vCPUs (AMD EPYC, Intel Xeon)."]}